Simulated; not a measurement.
{"formula": "Ti3NbO8", "space_group": "C2/m", "property": "magnetic ground state among collinear orders", "method": {"name": "r²SCAN+U (U = 1.4 eV on Ti)", "program": "dft", "known_error": "On oxides and halides with a U in our tests, it told rightly whether a magnet has a net moment or is an antiferromagnet in 158 of 184, missed measured ordered moments by 0.3 μB on average, and gave an order to 10 of 11 that really have none. Its competing phases and elements may have used one too. Put on one zero, their energies agreed within 0.13 meV per atom in nine of ten, but about one magnetic run in fifty ended in another state."}, "notes": ["The moments are spins alone, and a site's is that within a sphere whose radius is about 0.4 of its atom's shortest bond.", "A label such as Ti3 counts that element's sites, in the structure's order.", "A U can give moments to a compound with one d electron that really has none, as it does the metal SrVO₃, and VO₂, whose ions really pair."], "caution": "Some of these results are doubtful; see the notes after them.", "values": {"magnetic_order": "antiferromagnetic", "kind_of_order_is_decided_in_this_method": true, "net_moment_μB_per_formula_unit": 0.0, "site_moments_μB": {"Ti3": [0.59, -0.59]}, "list_of_orders": [{"order": "the ground state's order (spins opposed in all of the Ti3–Ti3 pairs at 4.66 Å, none at 4.71 Å and half at 5.51 Å)", "energy_meV_per_magnetic_atom": -19.1}, {"order": "spins opposed in none of the Ti3–Ti3 pairs at 4.66 Å, all at 4.71 Å and half at 5.51 Å", "energy_meV_per_magnetic_atom": -19.1}, {"order": "spins opposed in none of the Ti3–Ti3 pairs at 4.66 Å, none at 4.71 Å and half at 5.51 Å", "energy_meV_per_magnetic_atom": -14.0}, {"order": "spins opposed in all of the Ti3–Ti3 pairs at 4.66 Å, all at 4.71 Å and half at 5.51 Å", "energy_meV_per_magnetic_atom": -14.0}, {"order": "parallel spins", "energy_meV_per_magnetic_atom": 0}]}, "structure": {"cell": {"a": 18.656, "b": 6.01, "c": 4.665, "beta": 90.37}, "sites": [["Ti", "4e", 0.25, 0.25, 0], ["Ti", "4g", 0, 0.2426, 0], ["Ti", "4i", 0.1262, 0, 0.5067], ["Nb", "4i", 0.3761, 0, 0.5051], ["O", "4i", 0.0479, 0, 0.1942], ["O", "4i", 0.2009, 0, 0.8111], ["O", "4i", 0.2977, 0, 0.1961], ["O", "4i", 0.4514, 0, 0.8051], ["O", "8j", 0.0744, 0.2593, 0.705], ["O", "8j", 0.1758, 0.2581, 0.2982]], "relaxed_in": "r²SCAN+U (U = 1.4 eV on Ti)", "starting_structure": "a calculated one from the Alexandria database"}, "ground_state": {"method": "r²SCAN+U", "program": "dft", "energy_above_hull_meV_per_atom": 6}, "notes_on_the_results": {"notes": ["By their coarse meshes of k-points, the list's energies can be several meV off.", "Spins are opposed in all of the Ti3–Ti3 pairs at 4.67 Å and in none at 4.71 Å. The spins form (111) layers 1.0 to 2.7 Å apart, two up and two down.", "This is the lowest state found from 13 collinear starts. The list's distances and energies, per magnetic atom, are from rougher runs with fewer k-points, on the structure relaxed from parallel spins. With the two compared states relaxed and with the full k-points, this state lies 20 meV per magnetic atom below parallel spins. The list leaves out further states, from −10.1 up. The atoms that count as magnetic here are 1/3 of the Ti.", "The electrons with a U may settle in several states, and this is the lowest that a search found in this cell."]}}